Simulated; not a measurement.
{"formula": "Pd5SbSe", "space_group": "P4/mmm", "property": "orbital make-up of the electronic states", "method": {"name": "r²SCAN, with Löwdin's projections of the states", "program": "our DFT code", "known_error": "In our tests on 61 crystals, our DFT code and VASP agreed within 0.05 eV on a centre and 1 point on a share nine times in ten, but another choice of orbitals often changes a share by 10 to 60% of itself, and typically moves a centre by 0.1 eV, or by 0.3 for an early metal's d and 0.7 for a metal's p."}, "notes": ["Our DFT code projects the states on free atoms' orbitals, made orthogonal by Löwdin's method, and our own script averages over energy, so counts and shares are approximate.", "A shell's centre is the mean energy of the middle 80% of its filled states, over all its element's atoms, and its marks are the means around their 10% and 90% points. Its count includes its share of the bonds, so a formally empty shell has one too.", "Energies are from the Fermi level, and states are counted down to −12 eV, or −17 for Sb 5s, Sb 5p and Se 4p. A shell may have gaps between its marks, so its centre is a mean and needn't be a level. Weight in a distant band can pull a mark far out, and the centre too.", "Densities of states are of both spins, and are converged to about 5%, except beside narrow peaks and in dips. Those at the Fermi level are averaged over about 0.1 eV, so beside a steep edge they take in its tail.", "The rest of the states lies in shells that aren't named, such as most elements' outer s, or in no orbital, as between the atoms. Most metals' empty p shells aren't projected on, so their neighbours' counts and shares take in part of that weight.", "These states are calculated without spin–orbit coupling, which would split Sb 5p and Se 4p."], "structure": {"cell": {"a": 4.146, "c": 6.866}, "sites": [["Pd", "1a", 0, 0, 0], ["Pd", "4i", 0, 0.5, 0.277], ["Sb", "1c", 0.5, 0.5, 0], ["Se", "1b", 0, 0, 0.5]], "relaxed_in": "r²SCAN", "starting_structure": "a calculated one from the Alexandria database"}, "values": {"filled_shells": {"Pd 4d": {"electrons_per_atom": 9.3, "centre_eV": -2.97, "lower_mark_eV": -5.1, "upper_mark_eV": -1.3}, "Sb 5s": {"electrons_per_atom": 1.6, "centre_eV": -10.21, "lower_mark_eV": -11.4, "upper_mark_eV": -2.4}, "Sb 5p": {"electrons_per_atom": 3.2, "centre_eV": -4.67, "lower_mark_eV": -6.4, "upper_mark_eV": -0.8}, "Se 4p": {"electrons_per_atom": 4.3, "centre_eV": -5.48, "lower_mark_eV": -6.9, "upper_mark_eV": -1.2}}, "states_at_the_fermi_level_per_eV_per_atom": 0.66, "mean_states_per_eV_per_atom_in_ranges_from_the_fermi_level": {"−1.5 to 0 eV": 0.72, "−0.3 to 0 eV": 0.79, "0 to 0.3 eV": 0.61, "0 to 1.5 eV": 0.42}, "shares_at_the_fermi_level_percent": {"Pd 4d": 55, "Sb 5p": 14, "Se 4p": 13, "Sb 5s": 4, "the rest": 14}, "states_at_the_fermi_level_per_eV_per_atom_of_its_element": {"Pd 4d": 0.51, "Sb 5s": 0.2, "Sb 5p": 0.64, "Se 4p": 0.58}}, "ground_state": {"method": "r²SCAN", "program": "our DFT code", "energy_above_hull_meV_per_atom": 79, "magnetic_order": "none"}, "notes_on_the_results": {"notes": ["Within 1.5 eV of the Fermi level the density of states, per eV and atom and averaged over about 0.1 eV, is highest (1.40) at −1.30 eV. Within 1.5 eV of the Fermi level it is lowest (0.14) at +1.45 eV."]}, "run_times": {"this_property": ["Our DFT code, r²SCAN single point with density of states (7 atoms, 405 k-points, 2,560-point k-mesh for the density of states): 36 s on 4 vCPUs (AMD EPYC)."]}}